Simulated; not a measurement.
{"formula": "EuMnSbF", "space_group": "P4/nmm", "property": "magnetic ordering temperature, exchange couplings and magnons", "method": {"name": "r²SCAN+U (U = 5.4 eV on Eu and 1.7 eV on Mn) linear response, with a classical Monte Carlo", "program": "The DFT code and UppASD 6.0.2", "known_error": "In our tests its ordering temperature was within a fifth of the measured one for two antiferromagnetic insulators of Eu, but up to nearly twice it for two ferromagnetic ones and for MnF₂, and 14 to 41% too low for 9 of 12 insulators of 3d elements."}, "notes": ["These values belong to the calculated collinear order, which may well not be the real one, and another order would have others.", "The spins are turned slightly, with all the electrons free to relax, and the energy is mapped on E = −Σ J e·e over pairs of unit vectors, so a positive J favours parallel spins.", "The response is on a k-mesh of 147 points, with 92 empty bands and a smearing of 0.05 eV.", "The model leaves out anisotropy, which can hold a collinear order against a small gain.", "The Curie–Weiss temperature is much rougher than an ordering temperature, and can have the wrong sign where couplings compete.", "A coupling's neighbours are the number of such pairs that an atom of its first site has, on average.", "With a U the couplings and magnons may still be too strong. Classical spins order too low, which can hide that in the temperature.", "The values leave out spin–orbit coupling.", "The remaining notes are on the crystal's structure and ground state.", "r²SCAN can make the volume of a compound of divalent Eu 5% too small.", "r²SCAN puts europium's filled 4f states too high, so the real gap may be much wider than r²SCAN's.", "With spin–orbit coupling a gap in r²SCAN is usually too narrow, so it needn't be nearer the real one than the gap without.", "r²SCAN can choose the wrong magnetic order, or give one to a crystal that really has none."], "caution": "Some of these results are doubtful; see the notes after them.", "structure": {"origin_choice": 2, "cell": {"a": 4.276, "c": 9.355}, "sites": [["Eu", "2c", 0.25, 0.25, 0.3578], ["Mn", "2a", 0.75, 0.25, 0], ["Sb", "2c", 0.25, 0.25, 0.818], ["F", "2b", 0.75, 0.25, 0.5]], "relaxed_in": "r²SCAN", "starting_structure": "a measured one from the Crystallography Open Database"}, "values": {"neel_temperature_K": null, "mean_field_temperature_K": null, "curie_weiss_temperature_K": -465, "model_keeps_the_order": false, "magnon_bandwidth_meV": null, "mean_spins_with_what_they_induce_μB": {"Eu": 7.0, "Mn": 4.73}, "chief_couplings": [{"pair": "Mn–Mn", "distance_Å": 3.02, "neighbours": 4, "spins": "opposed", "J_meV": -70.1}, {"pair": "Mn–Mn", "distance_Å": 4.28, "neighbours": 4, "spins": "parallel", "J_meV": -28.4}, {"pair": "Mn–Mn", "distance_Å": 6.05, "neighbours": 4, "spins": "parallel", "J_meV": 1.7}, {"pair": "Eu–Mn", "distance_Å": 3.97, "neighbours": 4, "spins": "half opposed", "J_meV": -1.7}, {"pair": "Eu–Mn", "distance_Å": 5.84, "neighbours": 8, "spins": "half opposed", "J_meV": 1.0}, {"pair": "Eu–Eu", "distance_Å": 4.03, "neighbours": 4, "spins": "opposed", "J_meV": 0.05}]}, "ground_state": {"method": "r²SCAN", "program": "dft", "energy_above_hull_meV_per_atom": 0, "magnetic_order": "antiferromagnetic", "kind_of_order_is_decided_in_this_method": false}, "notes_on_the_results": {"notes": ["In this calculation it is an insulator.", "All of one atom's couplings add up to: Eu −1.39, Mn +175 meV. In such a sum each counts as positive where it favours this order. The model fades them out between 7 and 14 Å, and each sum is of the faded ones, though the chief couplings are given whole. In the model, parallel spins lie 139 meV per spin above this order, with the structure held.", "Cooled in UppASD, the model ends in a spiral or canted state, 0.80 meV per spin below this order. That gain is 1.8% of the cooled state's energy. In that state the Eu–Mn pairs at 5.84 Å that are opposed in this order have a mean cosine of 0.00, and the Eu–Mn pairs at 5.84 Å that are parallel in this order have a mean cosine of 0.00.", "In a classical Monte Carlo (UppASD) the cooled state orders at 163 K, against 675 K in mean field. Since that state isn't the collinear order that was calculated, neither of its temperatures is given as a value. In one direction its order has next to no stiffness, since its layers or chains are hardly coupled or since couplings cancel, and a lone layer or chain of such spins never quite orders. So the Monte Carlo's figure is only an estimate: the temperature at which the order spreads across the finite sample that was simulated, or across one of its layers. Whether and where the real crystal orders would depend on its anisotropy and on quantum fluctuations, which are left out.", "With the same couplings, quantum spins that all had one S would have mean-field and Curie–Weiss temperatures (S + 1)/S times as large as these classical ones. But the model's moments differ in size, and if the real spins do too, no such factor holds.", "The remaining notes are on the crystal's structure and ground state.", "The magnetic order is undecided, since the lowest states are too close to rank with confidence.", "In its magnetic order, a distortion strains the crystal by up to 0.2%, which is averaged out in the structure that is given."]}, "run_times": {"this_property": ["r²SCAN+U single point (8 atoms, 100 k-points, spin-polarised, light settings): 22 s on 4 vCPUs (AMD EPYC).", "r²SCAN+U single point with exchange couplings (8 atoms, 147 k-points, spin-polarised): 3.2 min on 16 vCPUs (AMD EPYC).", "UppASD, classical Heisenberg Monte Carlo temperature scan with the model's ground state (4 spins and 536 couplings per cell, supercells of some thousands of spins): 65 s on 16 vCPUs (AMD EPYC).", "Together these used 69 vCPU-minutes."]}}